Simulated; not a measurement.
{"formula": "Sc2SnP", "space_group": "R-3m", "property": "electric field gradients and quadrupole couplings", "method": {"name": "r²SCAN", "program": "dft", "known_error": "In our tests on 74 crystals, 83 quadrupole couplings of various elements lay typically 10% from the measured ones, and within 25% four times in five, though small ones can be far off."}, "notes": ["The gradients are for atoms at rest. Vzz is the tensor's principal value of largest size. A coupling is the size of eQVzz/h, for the isotope's tabulated quadrupole moment Q (Stone, IAEA, INDC(NDS)-0833, 2021).", "Spin–orbit coupling is left out, which can move the gradients at and beside Sn. In our tests it moved some heavy elements' by next to nothing, and Bi's in Bi₂Se₃ by over half."], "caution": "Some of these results are doubtful; see the notes after them.", "structure": {"cell": {"a": 3.686, "c": 22.125}, "sites": [["Sc", "6c", 0, 0, 0.2331], ["Sn", "3a", 0, 0, 0], ["P", "3b", 0, 0, 0.5]], "relaxed_in": "r²SCAN", "starting_structure": "a calculated one from the Alexandria database"}, "values": {"sites": {"Sc": {"Vzz_1e21_V_per_m2": -0.15, "asymmetry": 0.0, "Vzz_axis": "along c", "isotope": "45Sc", "quadrupole_coupling_size_MHz": 0.813, "highest_NQR_line_MHz": 0.174}, "Sn": {"Vzz_1e21_V_per_m2": -31.8, "asymmetry": 0.0}, "P": {"Vzz_1e21_V_per_m2": 0.26, "asymmetry": 0.0}}}, "ground_state": {"method": "r²SCAN", "program": "dft", "energy_above_hull_meV_per_atom": 31, "magnetic_order": "none"}, "notes_on_the_results": {"notes": ["At Sn and P, a coarser mesh of k-points may change the gradient by up to a quarter, or by 0.04 × 10²¹ V/m² where it is small."]}, "run_times": {"this_property": ["r²SCAN single point with electric field gradients, 2 runs (4 atoms): 8 s (5,324 k-points) and 15 s (12,500 k-points) on 16 vCPUs (AMD EPYC)."]}}